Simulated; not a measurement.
{"formula": "Rb2PbO3", "space_group": "Cmc2_1", "property": "second-order optical susceptibility", "method": {"name": "r²SCAN perturbation theory to third order, for the electrons at low frequency with the ions held", "program": "The DFT code, with our own scripts for the figures over directions", "known_error": "In our tests on 17 crystals with gaps over 1.5 eV in r²SCAN, a main entry was typically 15% from the one measured with infrared light and at worst 3 times it, in NaNO₂, and small entries were far rougher."}, "notes": ["The response has local fields but no excitons, and keeps r²SCAN's own gap, which is about 1.9 eV on its k-mesh, though a mesh can miss the band edges.", "d is half of χ⁽²⁾, in Voigt's notation with x, y and z along a, b and c. Symmetry, and Kleinman's at low frequency, gives the entries that aren't listed, and all change sign in the inverted crystal.", "A powder's d is Kurtz and Perry's root mean square over orientations, which ignores phase matching. The largest d is a size, without its sign.", "Where a cation has a lone pair, as Pb, Bi and Sn can, r²SCAN can greatly overstate the polar distortion, as it did in PbTiO₃ and Sn₂P₂S₆.", "The tests that give the known error had no compound of Pb.", "The values leave out spin–orbit coupling.", "The remaining notes are on the crystal's structure and ground state.", "The gap in r²SCAN is typically 20 to 30% too narrow, by our tests."], "structure": {"cell": {"a": 10.932, "b": 7.411, "c": 6.048}, "sites": [["Rb", "8b", 0.1621, 0.1428, 0], ["Pb", "4a", 0, 0.4068, 0.4739], ["O", "4a", 0, 0.139, 0.4011], ["O", "8b", 0.1295, 0.5216, 0.2341]], "relaxed_in": "r²SCAN", "starting_structure": "a measured one from the Crystallography Open Database"}, "values": {"powder_d_pm_per_V": 3.43, "largest_d_with_pump_and_harmonic_polarised_alike_pm_per_V": 5.01, "light_polarised_for_that_d": "at θ = 58° from z and φ = 90° from x", "d_pm_per_V": {"d32": -4.77, "d33": 3.04, "d31": 2.65}, "refractive_indices_for_light_polarised": {"along a": 1.759, "along b": 1.815, "along c": 1.989}, "miller_ratio_pm_per_V": 0.234}, "ground_state": {"method": "r²SCAN", "program": "dft", "energy_above_hull_meV_per_atom": 0, "magnetic_order": "none"}, "notes_on_the_results": {"notes": ["Miller's ratio is the powder's d over the cube of the mean linear susceptibility. The run bounds its own numerical error at 0.01 pm/V in an entry of d."]}, "run_times": {"this_property": ["r²SCAN DFPT Raman tensors and χ⁽²⁾ with their ground state (12 atoms, 4×4×4 k-mesh, 6×6×6 k-mesh for the density and further k-points of its own for the field's response): 1.9 min on 16 vCPUs (AMD EPYC)."]}}